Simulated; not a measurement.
{"formula": "ZnIn2Cl2F2", "space_group": "C2/m", "property": "effective masses", "method": {"name": "r²SCAN+rVV10 without spin–orbit coupling or phonons, as the bare bands' conductivity masses, averaged over each edge's carriers at 300 K", "program": "The DFT code and BoltzTraP2 26.3.1", "known_error": "In our tests against HSE06 with spin–orbit coupling, r²SCAN's mean masses were 8% off for the electrons of 12 semiconductors and 13% off for the holes of nine, which were mostly too light."}, "notes": ["The layers lie in the ab plane.", "A carrier's mass is the harmonic mean over directions.", "The distance to the next band is the least at one k-point, among the states within 0.1 eV of the edge.", "Spin–orbit coupling on its heavy atoms can change the masses markedly.", "Coordinates of k are in the reciprocal axes of the conventional cell.", "The remaining notes are on the crystal's structure and ground state.", "The gap of a halide in r²SCAN+rVV10 is typically 25 to 35% too narrow, by our tests."], "values": {"electron_mass_mₑ": 0.6, "electron_masses_by_direction_mₑ": {"along b": 0.26, "at 9° from a": 1.1, "at 9° from the normal to the ab plane": 5.0}, "electron_mass_within_layers_mₑ": 0.42, "electron_density_of_states_mass_mₑ": 1.8, "effective_density_of_conduction_states_at_300_K_per_cm3": 6.2e+19, "conduction_bottom_at": "near k = (0, 0.5, 0.48)", "distance_to_the_next_conduction_band_eV": 0.56, "hole_mass_mₑ": 0.71, "hole_masses_by_direction_mₑ": {"along b": 0.38, "at 3° from the normal to the bc plane": 0.95, "at 3° from c": 1.9}, "hole_mass_within_layers_mₑ": 0.57, "hole_density_of_states_mass_mₑ": 1.3, "effective_density_of_valence_states_at_300_K_per_cm3": 3.8e+19, "valence_top_at": "near k = (0.96, 0.44, −0.46)", "distance_to_the_next_valence_band_eV": 1.15}, "structure": {"cell": {"a": 12.407, "b": 3.509, "c": 8.064, "beta": 123.48}, "sites": [["Zn", "2a", 0, 0, 0], ["In", "4i", 0.1684, 0, 0.7285], ["Cl", "4i", 0.4268, 0, 0.7495], ["F", "4i", 0.1779, 0, 0.0408]], "relaxed_in": "r²SCAN+rVV10", "starting_structure": "a calculated one from the Alexandria database"}, "ground_state": {"method": "r²SCAN+rVV10", "program": "dft", "energy_above_hull_meV_per_atom": 16, "magnetic_order": "none"}, "run_times": {"this_property": ["r²SCAN+rVV10 single point with band energies, 2 runs (7 atoms, 81 k-points): 9 s (bands at 2 k-points) and 14 s (bands at 104 k-points) on 4 vCPUs (Intel Xeon).", "r²SCAN+rVV10 single point with band energies, 4 runs (7 atoms, 81 k-points): from 8 s (bands at 250 k-points) to 10 s (bands at 320 k-points) on 16 vCPUs, summing to 36 s.", "BoltzTraP2, band interpolation and Boltzmann transport (7 atoms, 2 bands, 592 irreducible k-points): 6 s on 4 vCPUs (AMD EPYC).", "Together these used 12 vCPU-minutes."]}}